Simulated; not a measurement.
{"formula": "CuGe2Te4", "space_group": "P-42m", "property": "electric field gradients and quadrupole couplings", "method": {"name": "r²SCAN+rVV10", "program": "dft", "known_error": "In our tests on 74 crystals, 83 quadrupole couplings of various elements lay typically 10% from the measured ones, and within 25% four times in five, though small ones can be far off."}, "notes": ["The gradients are for atoms at rest. Vzz is the tensor's principal value of largest size. A coupling is the size of eQVzz/h, for the isotope's tabulated quadrupole moment Q (Stone, IAEA, INDC(NDS)-0833, 2021).", "Spin–orbit coupling is left out, which can move the gradients at and beside Te. In our tests it moved some heavy elements' by next to nothing, and Bi's in Bi₂Se₃ by over half."], "caution": "Some of these results are doubtful; see the notes after them.", "values": {"sites": {"Cu": {"Vzz_1e21_V_per_m2": -0.68, "asymmetry": 0.0, "Vzz_axis": "along c", "isotope": "63Cu", "quadrupole_coupling_size_MHz": 3.62, "highest_NQR_line_MHz": 1.81}, "Ge": {"Vzz_1e21_V_per_m2": -0.56, "asymmetry": 0.3, "isotope": "73Ge", "quadrupole_coupling_size_MHz": 2.67, "highest_NQR_line_MHz": 0.442}, "Te": {"Vzz_1e21_V_per_m2": -47.0, "asymmetry": 0.36}}}, "structure": {"cell": {"a": 5.898, "c": 5.912}, "sites": [["Cu", "1a", 0, 0, 0], ["Ge", "2f", 0.5, 0, 0.5], ["Te", "4n", 0.2644, 0.2644, 0.2129]], "relaxed_in": "r²SCAN+rVV10", "starting_structure": "a calculated one from the Alexandria database"}, "ground_state": {"method": "r²SCAN+rVV10", "program": "dft", "energy_above_hull_meV_per_atom": 63, "magnetic_order": "none"}, "notes_on_the_results": {"notes": ["At Cu, a coarser mesh of k-points changes the gradient by 14%.", "By Löwdin's projections, Cu's d orbitals hold 9.79 electrons, and dxy + dx²−y² − (dxz + dyz)/2 − dz² is −0.04, with z along the axis of Vzz. These counts move charge from anions to cations, so they compare only between sites with like neighbours, and to about 0.03 electron. A positive imbalance makes Vzz more positive, but uneven p orbitals, which aren't counted, often outweigh it.", "At Ge and Te, a coarser mesh of k-points may change the gradient by up to a quarter, or by 0.04 × 10²¹ V/m² where it is small."]}, "run_times": {"this_property": ["r²SCAN+rVV10 single point with electric field gradients, 2 runs (7 atoms): 14 s (896 k-points) and 23 s (1,936 k-points) on 16 vCPUs (AMD EPYC).", "r²SCAN+rVV10 single point (7 atoms, 432 k-points): 43 s on 4 vCPUs (AMD EPYC).", "Together these used 13 vCPU-minutes."]}}